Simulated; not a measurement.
{"formula": "Ti2NiPt2CuZn2", "space_group": "P-4m2", "property": "relaxed structure and formation energy", "method": {"name": "r²SCAN", "program": "dft", "known_error": "On magnetic metals in our tests, it missed measured formation enthalpies by 0.08 eV per atom and volumes by 2% on average. Its competing phases and elements may have used any of our builds. Put on one zero, their energies agreed within 0.13 meV per atom in nine of ten, but about one magnetic run in fifty ended in another state."}, "notes": ["A learned potential took the relaxation's first steps, and DFT finished it. No distortion of lower symmetry was looked for, except any that an order of spins or orbitals brings, so the crystal may be unstable against one.", "The values with spin–orbit coupling rest on a further run, with no atom moved and the spins started along c. All the others leave it out.", "The hull is built from a list of measured and predicted phases of these elements, in the same method. Most of those were relaxed by a learned potential and then loosely by DFT, which in a few left the potential's cell as it was.", "In our tests the cohesive energies of 22 transition metals missed by 0.4 eV per atom on average, and a compound carries its elements' errors in proportion.", "The states at the Fermi level are averaged over about 0.1 eV.", "A label such as Pt1 counts that element's sites, in the structure's order.", "Our list of phases has no other structure of this formula, so none was compared."], "caution": "Some of these results are doubtful; see the notes after them.", "values": {"formation_energy_eV_per_atom": -0.594, "energy_above_hull_meV_per_atom": 40, "cohesive_energy_eV_per_atom": 4.62, "band_gap_eV": 0.0, "states_at_fermi_level_per_eV_per_atom": 0.53, "unenhanced_sommerfeld_coefficient_mJ_per_K2_per_mol_of_atoms": 1.25, "density_g_per_cm3": 11.01, "volume_Å3_per_atom": 13.93, "magnetic_order": "antiferromagnetic", "kind_of_order_is_decided_in_this_method": true, "net_moment_μB_per_formula_unit": 0.0, "formation_energy_with_spin_orbit_eV_per_atom": -0.588, "band_gap_with_spin_orbit_eV": 0.0, "states_at_fermi_level_with_spin_orbit_per_eV_per_atom": 0.53, "dimensions_of_bonding": 3, "is_polar": false, "nearest_neighbours_Å": {"Ti–Ni": 2.61, "Ti–Pt": 2.61, "Cu–Zn": 2.62, "Pt–Zn": 2.62}, "neighbours": {"Ti": "2 Ni at 2.61 Å, 4 Pt (2 at 2.61 and 2 at 2.64 Å), 2 Cu at 2.64 Å and 6 Zn (4 at 3.02, 1 at 3.03 and 1 at 3.08 Å)", "Ni": "4 Ti at 2.61 Å, 4 Zn at 2.63 Å and 6 Pt (4 at 3.02 and 2 at 3.06 Å)", "Pt1": "4 Ti at 2.61 Å, 4 Zn at 2.63 Å, 4 Ni at 3.02 Å and 2 Cu at 3.06 Å", "Pt2": "4 Zn at 2.62 Å, 4 Ti at 2.64 Å, 4 Cu at 3.02 Å and 2 Ni at 3.06 Å", "Cu": "4 Zn at 2.62 Å, 4 Ti at 2.64 Å and 6 Pt (4 at 3.02 and 2 at 3.06 Å)", "Zn": "4 Pt (2 at 2.62 and 2 at 2.63 Å), 2 Cu at 2.62 Å, 2 Ni at 2.63 Å and 6 Ti (4 at 3.02, 1 at 3.03 and 1 at 3.08 Å)"}, "lowest_mixture_of_other_formulas": [{"formula": "TiPtZn", "space_group": "Cmcm", "share_of_atoms": 0.5, "formation_energy_eV_per_atom": -0.786, "structure_is_by_analogy": true}, {"formula": "Cu3Zn", "space_group": "Pm-3m", "share_of_atoms": 0.167, "formation_energy_eV_per_atom": -0.076, "structure_is_by_analogy": true}, {"formula": "TiNi3", "space_group": "P6_3/mmc", "share_of_atoms": 0.167, "formation_energy_eV_per_atom": -0.465, "structure_is_from": "the Materials Project"}, {"formula": "TiPt2Zn", "space_group": "I4/mmm", "share_of_atoms": 0.167, "formation_energy_eV_per_atom": -0.906, "structure_is_from": "our own calculations"}], "energy_above_that_mixture_meV_per_atom": 40}, "structure": {"cell": {"a": 4.269, "c": 6.112}, "sites": [["Ti", "2g", 0, 0.5, 0.2454], ["Ni", "1a", 0, 0, 0], ["Pt", "1b", 0.5, 0.5, 0], ["Pt", "1d", 0, 0, 0.5], ["Cu", "1c", 0.5, 0.5, 0.5], ["Zn", "2g", 0, 0.5, 0.7495]], "relaxed_in": "r²SCAN", "before_relaxation": {"source": "a calculated one from the Open Quantum Materials Database", "space_group": "P-4m2", "cell": {"a": 4.311, "c": 6.105}, "sites": [["Ti", "2g", 0, 0.5, 0.2433], ["Ni", "1a", 0, 0, 0], ["Pt", "1b", 0.5, 0.5, 0], ["Pt", "1d", 0, 0, 0.5], ["Cu", "1c", 0.5, 0.5, 0.5], ["Zn", "2g", 0, 0.5, 0.7499]]}}, "notes_on_the_results": {"notes": ["The formation energy is relative to ω-Ti (lower in r²SCAN than its usual form), ferromagnetic fcc Ni, fcc Pt, fcc Cu and hcp Zn.", "Only some starts reach its moments, and DFT often gives such a metal moments that the real one lacks, so this one's may not be real."]}, "run_times": {"relaxation_and_ground_state": ["The learned potential PET-OMat, first guess at the structure, which DFT may not use (8 atoms): 10 s on 4 vCPUs (AMD EPYC).", "r²SCAN single point, 12 runs: from 8 s (8 atoms, 256 k-points, light settings) to 60 s (16 atoms, 128 k-points, spin-polarised, light settings) on 4 vCPUs (AMD EPYC), summing to 5.6 min.", "r²SCAN single point (16 atoms, 384 k-points, spin-polarised): 42 s on 16 vCPUs (AMD EPYC).", "r²SCAN relaxation, 5 runs (spin-polarised): from 13 s (8 atoms, 360 k-points, 5 steps) to 60 s (16 atoms, 180 k-points, 6 steps) on 16 vCPUs (AMD EPYC), summing to 2.1 min.", "r²SCAN single point with band energies (16 atoms, 384 k-points, bands at 168 k-points, spin-polarised): 88 s on 16 vCPUs (AMD EPYC).", "r²SCAN single point with density of states (16 atoms, 105 k-points, 840-point k-mesh for the density of states, spin-polarised): 59 s on 16 vCPUs (AMD EPYC).", "r²SCAN+SOC single point with density of states (16 atoms, 105 k-points, 840-point k-mesh for the density of states): 1.8 min on 16 vCPUs (AMD EPYC).", "Together these used 2.3 vCPU-hours."]}}